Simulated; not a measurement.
{"formula": "K2AuVSe4", "space_group": "Fddd", "property": "orbital make-up of the electronic states", "method": {"name": "r²SCAN+rVV10, with Löwdin's projections of the states", "program": "our DFT code", "known_error": "In our tests on 61 crystals, our DFT code and VASP agreed within 0.05 eV on a centre and 1 point on a share nine times in ten, but another choice of orbitals often changes a share by 10 to 60% of itself, and typically moves a centre by 0.1 eV, or by 0.3 for an early metal's d and 0.7 for a metal's p."}, "notes": ["Our DFT code projects the states on free atoms' orbitals, made orthogonal by Löwdin's method, and our own script averages over energy, so counts and shares are approximate.", "A shell's centre is the mean energy of the middle 80% of its filled states, over all its element's atoms, and its marks are the means around their 10% and 90% points. Its count includes its share of the bonds, so a formally empty shell has one too.", "Energies are from the valence-band top, and states are counted down to −12 eV, or −17 for K 3p, V 3d and Se 4p. A shell may have gaps between its marks, so its centre is a mean and needn't be a level. Weight in a distant band can pull a mark far out, and the centre too.", "The shares of the highest filled and the lowest empty state are means over any states that are degenerate with them. Those within 0.3 eV can differ, since a flatter band nearby can outweigh that state.", "The rest of the states lies in shells that aren't named, such as most elements' outer s, or in no orbital, as between the atoms. Most metals' empty p shells aren't projected on, so their neighbours' counts and shares take in part of that weight.", "These states are calculated without spin–orbit coupling, which would split Au 5d and Se 4p."], "caution": "The crystal's structure or ground state is in some doubt; see the notes after the results.", "values": {"filled_shells": {"K 3p": {"electrons_per_atom": 6.0, "centre_eV": -13.82, "lower_mark_eV": -14.0, "upper_mark_eV": -13.5}, "Au 5d": {"electrons_per_atom": 9.5, "centre_eV": -3.98, "lower_mark_eV": -5.0, "upper_mark_eV": -1.4}, "V 3d": {"electrons_per_atom": 3.8, "centre_eV": -2.44, "lower_mark_eV": -5.6, "upper_mark_eV": -1.4}, "Se 4p": {"electrons_per_atom": 4.7, "centre_eV": -2.48, "lower_mark_eV": -4.7, "upper_mark_eV": -0.6}}, "shares_within_0.3_eV_of_the_valence_band_top_percent": {"Se 4p": 80, "Au 5d": 16, "V 3d": 2, "the rest": 3}, "shares_within_0.3_eV_of_the_conduction_band_bottom_percent": {"V 3d": 67, "Se 4p": 25, "Au 5d": 2, "the rest": 6}, "shares_of_the_highest_filled_state_percent": {"Se 4p": 82, "Au 5d": 16, "the rest": 2}, "shares_of_the_lowest_empty_state_percent": {"V 3d": 73, "Se 4p": 18, "Au 5d": 1, "the rest": 8}}, "structure": {"origin_choice": 2, "cell": {"a": 5.823, "b": 13.254, "c": 22.924}, "sites": [["K", "16g", 0.125, 0.125, 0.4413], ["Au", "8a", 0.125, 0.125, 0.125], ["V", "8b", 0.125, 0.125, 0.625], ["Se", "32h", 0.087, 0.2706, 0.9351]], "relaxed_in": "r²SCAN+rVV10", "starting_structure": "a calculated one, made by putting other elements into a structure from the Materials Project or the Crystallography Open Database and relaxing it with the learned potential PET-OMat"}, "ground_state": {"method": "r²SCAN+rVV10", "program": "our DFT code", "energy_above_hull_meV_per_atom": 13, "magnetic_order": "none"}, "notes_on_the_results": {"notes": ["The highest energy at which K 3p holds most of the states is −13.70 eV, and the next band begins 0.25 eV above that.", "The remaining notes are on the crystal's structure and ground state.", "At its size, the gap in r²SCAN+rVV10 is typically 20 to 40% too narrow, by our tests, and can be under half the real one."]}, "run_times": {"this_property": ["Our DFT code, r²SCAN+rVV10 single point with density of states (16 atoms, 5×5×5 k-mesh, 11×11×11 k-mesh for the density of states): 1.7 min on 16 vCPUs (Intel Xeon)."]}}